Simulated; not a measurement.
{"material": "amorphous SiO₂/largely crystalline HfO₂ with an oxide layer of 50% Al and 50% P", "family": "dipole layers between amorphous silica and largely crystalline hafnia", "design": {"dopant": "P", "codopant": "Al", "share": 50}, "added_cations_1e14_per_cm2": {"Al": 3.63, "P": 3.63}, "method": "Learned potentials made this structure. NEP89 quenched the two films, and PET-MAD relaxed them, and then, with every mass set to 25 u, melted the middle of the stack at 5000 K, held it at 3200 K for 4.5 ps, cooled it to 1400 K in 9 ps and then to 100 K, and relaxed it. r²SCAN at 500 eV (PAW, Γ point, dipole correction) then relaxed it for up to 12 steps, towards 0.12 eV/Å. Atoms tagged 0 stayed where the potentials put them, and those tagged 2 moved as one body. The undoped stacks' and crystalline oxides' values were calculated beforehand in the DFT code, with the same PAW files. A threshold shift is the vacuum step of a blank, which is the same stack with a layer of HfO₂, less this stack's. In trials with P alone, no chain of bonds joined the silica to the hafnia in 3 of 16 cells. The shift of such a cell is that of two separate faces with the oxide between them, and not of a bonded gate stack.", "check_against_measurements": "This method missed its check: for six elements, differences between mean shifts were 0.32 V off, where 0.25 was allowed and predicting no change gives 0.44. That supports a large change's direction, and not its size. The other quantities are unchecked. Measured with Al alone, in other stacks: +40 mV for each 10¹⁴/cm² (Suarez-Segovia et al., IEEE Electron Device Letters), and +0.12 V for 0.56 nm of its oxide (Zheng et al., IEEE Transactions on Electron Devices, 2022). No measured shift was compared for P.", "limits": "There is no silicon channel, gate metal or fixed charge, and the layer was put at the interface by hand. The potentials have no explicit long-range electrostatics. PET-MAD's energies favour large dipoles more than r²SCAN's do, so it probably exaggerates differences between layers. The slab's free faces can set its gap. The melt's height is fixed by an assumed volume for each oxide, which the added thickness mostly repeats.", "note": "This is one small glass. Its step scatters from glass to glass by 0.6 to 1.2 V, depending on the layer, so only the mean of many is a prediction. A state's shares are as the DFT code divides it among the atoms, and another division would give other shares.", "zero_of_the_shifts": "The blank only adds HfO₂ to HfO₂, which should shift nothing, yet its vacuum step lies 0.26 ± 0.05 V from that of the stack with no layer, for an unknown cause. So the zero of these shifts is unsure by about that much, and those from the blank were mostly more negative than the measured ones. This layer's mean shift is negative from the blank and positive from the stack with no layer, so the calculation doesn't show which way it moves a threshold.", "threshold_shift_of_all_cells_V": {"mean": -0.025, "standard_error": 0.11, "cells": 124, "mean_from_the_stack_with_no_layer": 0.246}, "r2SCAN": {"vacuum_step_hafnia_less_silica_eV": 0.19, "slab_gap_eV": 3.962, "highest_filled_state_shares": {"O": 0.95, "Si": 0.0, "Hf": 0.05, "Al": 0.0, "P": 0.0}, "lowest_empty_state_shares": {"O": 0.69, "Si": 0.22, "Hf": 0.0, "Al": 0.07, "P": 0.01}, "threshold_shift_V": -1.361, "largest_force_left_eV_per_angstrom": 0.806, "dopants": {"Al": {"effective_coordination_number": 4.01, "oxygen_bond_angstrom": 1.795, "share_of_its_oxygens_on_Si": 0.14, "share_of_its_oxygens_on_Hf": 0.57}, "P": {"effective_coordination_number": 3.84, "oxygen_bond_angstrom": 1.534, "share_of_its_oxygens_on_Si": 0.13, "share_of_its_oxygens_on_Hf": 0.53}}, "Si_O_Si_bridges": 46, "oxygens_on_one_Si": 4, "O_O_bonds": 0}, "structure_from_the_learned_potentials": {"cell_angstrom": [10.5, 10.5, 29.0], "elements": "O O O O O Si Si O O O O O O O Si O O Si O O O Si Si Si Si O O Si O O O Si O Si O O O O O O O Si O O O Si O Si O O Si Si O O Si O Si O O Si Si O O O Si O Si O O Si O Si Hf Hf Hf Hf Hf O O O O Hf O O Hf O Hf Hf Hf O O O O Hf O Hf O O O O O O O O O O O O O O O Hf Hf O Hf O Hf O O O Hf O Hf O O O O Hf O Hf O Hf Hf Hf O O O O O O O O O Hf O O O O Al Al Al O O O P O O Al O O P O O O O P O P", "tags": "111011110011111000011110100010110000011011011000010000010010110001100001212121212122212122111222111222212211211212212212111122111111212212212211111111111111111111111111", "positions_angstrom": [[3.036, 8.481, 12.902], [2.321, 7.862, 10.374], [2.056, 4.672, 9.911], [6.349, 4.383, 5.573], [7.018, 8.986, 9.1], [3.11, 7.368, 11.701], [1.986, 4.607, 11.54], [4.667, 7.19, 11.299], [3.03, 7.819, 5.925], [0.044, 4.913, 8.303], [10.275, 0.367, 9.712], [8.296, 3.82, 11.951], [8.089, 10.055, 11.404], [6.2, 5.117, 11.238], [2.373, 0.713, 11.278], [4.617, 9.996, 6.094], [5.6, 1.878, 5.579], [1.66, 4.864, 8.36], [2.139, 3.711, 7.327], [2.296, 6.065, 12.167], [7.331, 7.556, 11.258], [6.863, 3.664, 11.225], [2.486, 8.961, 9.215], [7.954, 4.515, 5.837], [6.085, 6.626, 10.753], [3.749, 8.804, 8.274], [10.024, 2.492, 7.259], [2.183, 3.877, 5.706], [6.816, 2.984, 9.705], [4.959, 3.397, 7.652], [1.46, 1.966, 10.745], [9.673, 3.447, 12.739], [3.728, 3.622, 5.277], [8.817, 10.15, 5.973], [9.662, 0.844, 5.242], [1.021, 2.878, 5.111], [1.15, 9.013, 8.272], [5.824, 2.764, 12.11], [6.229, 6.541, 9.13], [2.187, 6.271, 7.764], [0.503, 4.134, 12.088], [4.308, 2.603, 11.555], [5.723, 0.973, 8.052], [9.452, 8.491, 9.764], [2.696, 10.358, 9.98], [6.803, 7.678, 8.124], [1.872, 5.429, 5.298], [10.202, 9.527, 8.756], [5.679, 7.827, 6.955], [3.703, 1.189, 12.019], [5.149, 3.364, 6.025], [10.038, 2.383, 5.631], [9.385, 9.998, 7.474], [8.171, 4.303, 7.453], [5.798, 0.552, 6.47], [4.335, 2.458, 9.93], [9.48, 3.697, 8.201], [8.848, 3.365, 5.091], [9.598, 3.38, 14.304], [4.233, 8.568, 6.76], [7.972, 8.792, 10.419], [9.574, 2.969, 9.665], [7.244, 10.468, 6.09], [8.555, 5.945, 5.321], [9.135, 7.288, 6.04], [3.258, 3.729, 12.02], [5.512, 2.422, 8.825], [8.223, 7.359, 7.399], [0.26, 7.228, 6.218], [1.817, 6.752, 6.253], [8.934, 8.699, 5.238], [10.392, 1.797, 10.39], [0.938, 1.32, 23.473], [4.665, 4.686, 19.411], [3.533, 3.07, 22.388], [10.332, 8.354, 19.689], [8.781, 6.57, 22.365], [3.945, 3.102, 20.405], [2.416, 4.818, 22.092], [8.582, 2.257, 17.234], [7.662, 4.821, 22.08], [2.01, 2.863, 17.675], [4.904, 3.074, 23.861], [7.346, 10.064, 23.898], [6.198, 1.318, 23.484], [0.737, 6.375, 19.574], [3.534, 6.572, 22.385], [9.136, 3.926, 16.326], [8.779, 10.07, 22.364], [2.09, 3.067, 23.909], [9.339, 5.928, 15.553], [1.036, 10.073, 20.142], [4.509, 5.517, 14.852], [6.198, 4.82, 23.481], [10.148, 3.069, 23.84], [0.942, 4.817, 23.475], [6.036, 6.229, 19.544], [3.403, 1.444, 18.468], [0.33, 3.984, 17.418], [4.943, 1.326, 21.902], [4.944, 8.32, 21.901], [7.347, 6.57, 23.896], [2.089, 6.57, 23.902], [6.558, 0.779, 18.863], [7.662, 8.319, 22.077], [10.19, 1.323, 21.883], [6.643, 8.606, 19.023], [9.057, 2.977, 20.24], [10.191, 8.324, 21.885], [8.453, 8.191, 14.912], [3.676, 8.281, 18.404], [6.2, 8.317, 23.48], [7.738, 6.772, 18.627], [7.346, 3.071, 23.898], [0.942, 8.321, 23.472], [1.192, 8.427, 18.187], [3.531, 10.073, 22.384], [4.902, 10.073, 23.856], [3.608, 6.515, 20.216], [2.088, 10.07, 23.905], [2.426, 10.071, 18.562], [8.887, 6.693, 20.263], [4.897, 1.449, 19.771], [5.68, 3.096, 18.542], [10.149, 6.571, 23.839], [4.902, 6.571, 23.861], [1.05, 3.028, 19.667], [4.961, 8.09, 19.846], [3.975, 10.06, 20.193], [2.36, 6.731, 18.435], [2.657, 6.426, 16.427], [10.178, 4.557, 19.546], [8.78, 3.071, 22.365], [10.391, 1.336, 19.772], [2.415, 1.322, 22.09], [10.191, 4.818, 21.887], [6.963, 3.821, 16.025], [2.418, 8.324, 22.091], [4.941, 4.824, 21.902], [8.956, 8.405, 18.184], [10.146, 10.076, 23.838], [7.662, 1.319, 22.086], [8.929, 10.207, 19.997], [6.644, 1.983, 17.102], [1.541, 10.405, 12.444], [7.142, 6.064, 14.292], [1.112, 9.124, 14.545], [0.903, 1.024, 18.036], [6.101, 5.326, 15.678], [7.753, 9.894, 18.595], [8.487, 9.792, 15.529], [2.84, 4.668, 18.572], [4.946, 1.22, 15.868], [7.61, 10.374, 16.844], [3.651, 5.303, 16.122], [7.149, 6.715, 16.542], [3.278, 9.971, 16.662], [8.919, 0.369, 12.621], [4.869, 5.37, 17.171], [2.984, 3.954, 16.119], [3.512, 0.659, 15.76], [8.678, 5.031, 18.156], [9.749, 1.8, 11.974], [3.329, 10.477, 14.27], [2.398, 1.668, 15.879], [2.189, 9.565, 13.671], [8.774, 0.354, 14.256], [8.107, 6.746, 15.262]]}, "structure_after_r2SCAN": {"cell_angstrom": [10.5, 10.5, 29.0], "elements": "O O O O O Si Si O O O O O O O Si O O Si O O O Si Si Si Si O O Si O O O Si O Si O O O O O O O Si O O O Si O Si O O Si Si O O Si O Si O O Si Si O O O Si O Si O O Si O Si Hf Hf Hf Hf Hf O O O O Hf O O Hf O Hf Hf Hf O O O O Hf O Hf O O O O O O O O O O O O O O O Hf Hf O Hf O Hf O O O Hf O Hf O O O O Hf O Hf O Hf Hf Hf O O O O O O O O O Hf O O O O Al Al Al O O O P O O Al O O P O O O O P O P", "tags": "111011110011111000011110100010110000011011011000010000010010110001100001212121212122212122111222111222212211211212212212111122111111212212212211111111111111111111111111", "positions_angstrom": [[2.916, 8.481, 12.646], [2.332, 7.686, 10.219], [2.028, 4.602, 9.897], [6.349, 4.383, 5.573], [7.074, 8.933, 9.171], [3.083, 7.253, 11.584], [1.909, 4.527, 11.525], [4.668, 7.155, 11.277], [3.03, 7.819, 5.925], [0.044, 4.913, 8.303], [10.199, 0.355, 9.691], [8.22, 3.799, 11.858], [8.339, 9.829, 11.57], [6.059, 5.004, 11.099], [2.211, 0.666, 11.258], [4.617, 9.996, 6.094], [5.6, 1.878, 5.579], [1.66, 4.864, 8.36], [2.139, 3.711, 7.327], [2.209, 6.011, 12.082], [7.392, 7.386, 11.218], [6.77, 3.586, 11.193], [2.47, 8.899, 9.198], [7.954, 4.515, 5.837], [6.074, 6.55, 10.721], [3.749, 8.804, 8.274], [10.024, 2.492, 7.259], [2.183, 3.877, 5.706], [6.778, 2.892, 9.69], [4.959, 3.397, 7.652], [1.369, 1.931, 10.683], [9.566, 3.35, 12.66], [3.728, 3.622, 5.277], [8.817, 10.15, 5.973], [9.662, 0.844, 5.242], [1.021, 2.878, 5.111], [1.15, 9.013, 8.272], [5.736, 2.676, 12.077], [6.195, 6.528, 9.09], [2.187, 6.271, 7.764], [0.428, 4.046, 12.068], [4.218, 2.517, 11.531], [5.723, 0.973, 8.052], [9.511, 8.418, 9.72], [2.641, 10.246, 10.045], [6.803, 7.678, 8.124], [1.872, 5.429, 5.298], [10.202, 9.527, 8.756], [5.679, 7.827, 6.955], [3.525, 1.148, 12.022], [5.149, 3.364, 6.025], [10.038, 2.383, 5.631], [9.385, 9.998, 7.474], [8.171, 4.303, 7.453], [5.798, 0.552, 6.47], [4.279, 2.352, 9.906], [9.48, 3.697, 8.201], [8.848, 3.365, 5.091], [9.363, 3.291, 14.216], [4.233, 8.568, 6.76], [8.071, 8.678, 10.484], [9.515, 2.961, 9.659], [7.244, 10.468, 6.09], [8.555, 5.945, 5.321], [9.135, 7.288, 6.04], [3.195, 3.667, 11.982], [5.474, 2.395, 8.821], [8.223, 7.359, 7.399], [0.26, 7.228, 6.218], [1.817, 6.752, 6.253], [8.934, 8.699, 5.238], [10.284, 1.766, 10.398], [0.087, 1.494, 22.835], [3.858, 4.83, 18.829], [2.681, 3.245, 21.75], [9.486, 8.582, 19.022], [7.93, 6.744, 21.727], [3.077, 3.279, 19.795], [1.565, 4.993, 21.454], [7.977, 2.474, 16.998], [6.81, 4.995, 21.442], [1.205, 2.978, 17.046], [4.052, 3.249, 23.223], [6.494, 10.239, 23.26], [5.346, 1.493, 22.846], [-0.101, 6.583, 19.014], [2.682, 6.746, 21.747], [8.44, 4.089, 15.902], [7.928, 10.244, 21.726], [1.238, 3.242, 23.271], [8.52, 5.984, 14.917], [0.164, 10.256, 19.502], [3.766, 5.532, 14.267], [5.347, 4.994, 22.843], [9.296, 3.244, 23.202], [0.091, 4.992, 22.837], [5.232, 6.399, 18.881], [2.508, 1.672, 17.939], [-0.368, 4.323, 16.953], [4.091, 1.501, 21.265], [4.092, 8.495, 21.263], [6.495, 6.744, 23.258], [1.237, 6.745, 23.264], [5.74, 0.922, 18.373], [6.811, 8.494, 21.439], [9.338, 1.498, 21.245], [5.793, 8.75, 18.298], [8.221, 3.179, 19.639], [9.339, 8.498, 21.247], [7.596, 8.286, 14.444], [2.778, 8.358, 17.839], [5.348, 8.492, 22.842], [6.893, 6.965, 17.962], [6.495, 3.246, 23.26], [0.09, 8.495, 22.834], [0.346, 8.596, 17.527], [2.68, 10.248, 21.746], [4.051, 10.248, 23.218], [2.795, 6.646, 19.596], [1.236, 10.245, 23.267], [1.587, 10.226, 17.974], [8.012, 7.097, 19.584], [4.053, 1.627, 19.174], [4.949, 3.245, 18.072], [9.297, 6.746, 23.201], [4.051, 6.746, 23.223], [0.213, 3.132, 19.053], [4.128, 8.241, 19.215], [3.129, 10.208, 19.548], [1.503, 6.829, 17.822], [1.948, 6.519, 15.824], [9.42, 4.719, 18.988], [7.928, 3.245, 21.727], [9.471, 1.535, 19.067], [1.563, 1.497, 21.452], [9.339, 4.993, 21.249], [6.323, 3.886, 15.48], [1.566, 8.498, 21.454], [4.089, 4.999, 21.264], [8.153, 8.713, 17.228], [9.295, 10.25, 23.2], [6.81, 1.494, 21.448], [8.078, 10.284, 19.35], [6.034, 2.133, 16.662], [1.224, 10.322, 12.334], [6.33, 6.141, 13.67], [0.942, 8.774, 14.269], [0.066, 1.168, 17.369], [5.35, 5.326, 15.094], [6.868, 10.086, 17.994], [8.105, 9.585, 15.584], [2.05, 4.8, 17.962], [4.357, 1.566, 15.426], [6.883, 10.671, 16.304], [2.882, 5.352, 15.524], [6.324, 6.724, 15.93], [2.981, 10.196, 16.405], [9.37, 0.02, 12.79], [4.104, 5.334, 16.56], [2.133, 4.042, 15.476], [3.032, 0.815, 15.378], [7.91, 5.245, 17.642], [9.673, 1.706, 11.988], [3.048, 10.359, 14.037], [1.781, 1.644, 15.303], [1.976, 9.386, 13.476], [9.072, -0.062, 14.436], [7.285, 6.82, 14.646]]}, "run_times": ["melt and quench of 2 cells with the learned potential PET-MAD, 64 runs (168 atoms): 2,604 to 7,128 s each on 4 vCPUs (AMD EPYC, Intel Xeon).", "r²SCAN relaxation, 127 runs (168 atoms): 114 to 1,436 s each on 16 vCPUs (AMD EPYC, Intel Xeon).", "HSE06 single point, 4 runs (168 atoms): 409 to 771 s each on 16 vCPUs (AMD EPYC, Intel Xeon)."]}